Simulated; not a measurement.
{"formula": "Bi2InO5", "space_group": "Pnma", "property": "orbital make-up of the electronic states", "method": {"name": "r²SCAN, with Löwdin's projections of the states", "program": "our DFT code", "known_error": "In our tests on 61 crystals, our DFT code and VASP agreed within 0.05 eV on a centre and 1 point on a share nine times in ten, but another choice of orbitals often changes a share by 10 to 60% of itself, and typically moves a centre by 0.1 eV, or by 0.3 for an early metal's d and 0.7 for a metal's p."}, "notes": ["Our DFT code projects the states on free atoms' orbitals, made orthogonal by Löwdin's method, and our own script averages over energy, so counts and shares are approximate.", "A shell's centre is the mean energy of the middle 80% of its filled states, over all its element's atoms, and its marks are the means around their 10% and 90% points. Its count includes its share of the bonds, so a formally empty shell has one too.", "What a shell has below the lowest energy that is counted, as in the 2s bands of N, O and F, is left out, so its count can be short.", "Energies are from the Fermi level, and states are counted down to −12 eV, or −17 for Bi 6s and In 5s. A shell may have gaps between its marks, so its centre is a mean and needn't be a level. Weight in a distant band can pull a mark far out, and the centre too.", "Densities of states are of both spins, and are converged to about 5%, except beside narrow peaks and in dips. Those at the Fermi level are averaged over about 0.1 eV, so beside a steep edge they take in its tail.", "The rest of the states lies in shells that aren't named, such as most elements' outer s, or in no orbital, as between the atoms.", "These states are calculated without spin–orbit coupling, which would split Bi 6p and In 5p."], "caution": "The crystal's structure or ground state is in some doubt; see the notes after the results.", "values": {"filled_shells": {"Bi 6s": {"electrons_per_atom": 1.6, "centre_eV": -8.95, "lower_mark_eV": -10.7, "upper_mark_eV": -1.2}, "Bi 6p": {"electrons_per_atom": 1.3, "centre_eV": -4.48, "lower_mark_eV": -5.7, "upper_mark_eV": -2.7}, "In 5s": {"electrons_per_atom": 0.6, "centre_eV": -5.64, "lower_mark_eV": -6.8, "upper_mark_eV": -4.1}, "In 5p": {"electrons_per_atom": 0.7, "centre_eV": -4.03, "lower_mark_eV": -5.5, "upper_mark_eV": -2.4}, "O 2p": {"electrons_per_atom": 4.9, "centre_eV": -3.18, "lower_mark_eV": -6.0, "upper_mark_eV": -1.4}}, "states_at_the_fermi_level_per_eV_per_atom": 0.18, "mean_states_per_eV_per_atom_in_ranges_from_the_fermi_level": {"−1.5 to 0 eV": 0.27, "−0.3 to 0 eV": 0.15, "0 to 0.3 eV": 0.16, "0 to 1.5 eV": 0.084}, "shares_at_the_fermi_level_percent": {"O 2p": 68, "Bi 6s": 24, "Bi 6p": 2, "In 5p": 2, "the rest": 4}, "states_at_the_fermi_level_per_eV_per_atom_of_its_element": {"Bi 6s": 0.17, "Bi 6p": 0.015, "In 5s": 0.002, "In 5p": 0.022, "O 2p": 0.19}}, "structure": {"cell": {"a": 7.889, "b": 3.734, "c": 16.138}, "sites": [["Bi", "4c", 0.1309, 0.25, 0.25], ["Bi", "4c", 0.1357, 0.25, 0.573], ["In", "4c", 0.123, 0.25, 0.9262], ["O", "4c", 0.3082, 0.25, 0.8269], ["O", "4c", 0.3741, 0.25, 0.4851], ["O", "4c", 0.3749, 0.25, 0.9983], ["O", "4c", 0.3814, 0.25, 0.1964], ["O", "4c", 0.4259, 0.25, 0.6652]], "relaxed_in": "r²SCAN", "starting_structure": "a calculated one from the Alexandria database"}, "ground_state": {"method": "r²SCAN", "program": "our DFT code", "energy_above_hull_meV_per_atom": 97, "magnetic_order": "none"}, "notes_on_the_results": {"notes": ["Within 1.5 eV of the Fermi level the density of states, per eV and atom and averaged over about 0.1 eV, is highest (0.52) at the lower end of that range. Unaveraged, it is under 0.002, as in a gap or a very light band, from about +1.17 to +1.67 eV.", "The remaining notes are on the crystal's structure and ground state.", "The ground state's Fermi level lies about 1.1 eV below a gap of about 0.5 eV, with 4 holes between them for every 32 atoms.", "By the formula's charges, its Bi has a partly filled s shell, so in the real crystal those ions may split into two valences and open a gap. In our tests BaBiO₃, SrBiO₃ and BiO₂ were metals with one Bi site, but had gaps in lower forms with two."]}, "run_times": {"this_property": ["Our DFT code, r²SCAN single point with density of states (32 atoms, 150 k-points, 648-point k-mesh for the density of states): 1.9 min on 16 vCPUs (AMD EPYC)."]}}